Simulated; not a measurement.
{"material": "amorphous Si₇₈La₂₂ oxide", "family": "silicate glasses and oxynitrides", "design": {"base": "Si", "second": "La", "second_percent": 22, "third": null, "third_percent": 0, "fourth": null, "fourth_percent": 0, "nitrogen": 0}, "nominal_atomic_percent": {"La": 7.61, "O": 65.4, "Si": 26.99}, "method": "One cell of this glass, which learned potentials quenched from the melt and DFT then relaxed. One cell's values scatter about the glass's. Springs kept the hot anions from pairing. So fast a quench leaves more disorder than a real glass has, and the composition may really crystallise or unmix. VASP then calculated the cells in r²SCAN+rVV10 at one k-point, without spin. A cell counts as relaxed if no force is over 0.15 eV/Å. A learned potential proposes how the ions follow a strain or a field, and directions in which it slides are pinned. That can leave one cell's modulus a fifth too high. The moduli are Voigt's averages, an upper bound. Neighbours are counted within 1.32 times the cation's usual distance to its three nearest anions, and their means are over the cations. The mean bond length averages each kind of bond's median. The formation energy is from the elements' crystals and molecules, whose runs had their own cutoff and k-meshes, with no correction. The electrons' responses are plain r²SCAN's. The spectrum is of independent electrons on a finer mesh, with the empty bands raised by HSE06's shift. Tauc's line is fitted where α is 30,000 to 200,000 per cm, and no gap is given where it ends well below the cells' lowest transitions. The index is at 633 nm, from ε∞ in a finite field, with that spectrum's dispersion.", "check_against_measurements": {"summary": "Against measurements on dense films and bulk glasses of oxides and oxynitrides, this method's mean error, and its root-mean-square error in a change, were: density 1% low and 5% (45 cases); Young's modulus 18% low and 21% (29 cases); index 1% high and 3% (34 cases); dielectric constant κ 3% low and 37% (76 cases); Tauc gap 13% low and 23% (31 cases, and 1 with no value). Over amorphous materials of all sorts, they were 1% high and 2% for 50 bond lengths, and 1% high and 13% for 53 coordination numbers. No formation energy or thermal conductivity was compared.", "properties": {"density": {"bar": "met", "least_change_taken_as_resolved": "12%"}, "Young's modulus": {"bar": "missed, with an error in a change of 21% (23% among films), against a bar of 11% and 64% for predicting no change", "least_change_taken_as_resolved": "26%"}, "refractive index": {"bar": "missed, with an error in a change of 4.1% among films, against a bar of 3.5% and 19% for predicting no change", "least_change_taken_as_resolved": "7%"}, "dielectric constant κ": {"bar": "missed, with an error in a change of 37% (45% among films), against a bar of 15% and 90% for predicting no change", "least_change_taken_as_resolved": "57%"}, "Tauc gap": {"bar": "missed, with an error in a change of 23%, against a bar of 9% and 39% for predicting no change", "least_change_taken_as_resolved": "26%"}, "mean bond length": {"bar": "missed, with an error in a change of 2.7% among films, against a bar of 2% and 22% for predicting no change", "least_change_taken_as_resolved": "4%"}, "mean coordination number": {"bar": "missed, with an error in a change of 13% (15% among films), against a bar of 10% and 69% for predicting no change", "least_change_taken_as_resolved": "17%"}}}, "atoms_in_the_cell": {"La": 8, "O": 68, "Si": 28}, "density_g_per_cm3": 3.271, "youngs_modulus_gpa": 68.431, "mean_coordination": 4.667, "mean_bond_length_angstrom": 1.926, "formation_energy_ev_per_atom": -3.157, "bulk_modulus_gpa": 52.563, "shear_modulus_gpa": 26.668, "failures": [], "structure_from_the_learned_potential": {"cubic_cell_side_angstrom": 11.503, "positions_angstrom": {"La": [[4.929, 6.895, 3.834], [11.151, 10.536, 11.225], [1.128, 7.443, 1.805], [0.62, 10.654, 6.677], [0.662, 6.409, 6.097], [6.965, 1.293, 8.066], [9.864, 3.265, 6.517], [4.88, 10.672, 4.853]], "O": [[0.593, 4.793, 9.709], [0.99, 3.997, 6.592], [5.95, 10.789, 6.954], [10.21, 6.653, 9.929], [11.431, 2.717, 1.483], [6.398, 8.921, 4.26], [6.121, 0.881, 4.221], [1.77, 1.576, 6.1], [2.898, 10.363, 6.474], [5.29, 10.803, 9.378], [5.217, 3.485, 0.698], [10.193, 4.474, 2.872], [3.414, 8.283, 2.0], [1.906, 8.006, 7.142], [2.711, 2.818, 4.091], [0.108, 1.598, 10.699], [8.094, 10.01, 2.283], [8.144, 4.946, 0.655], [8.894, 10.427, 5.083], [5.5, 10.046, 2.288], [8.741, 6.575, 2.671], [10.489, 5.308, 7.708], [1.538, 2.112, 8.58], [6.645, 7.76, 1.941], [8.343, 1.296, 6.337], [0.223, 11.312, 8.919], [11.254, 6.668, 3.764], [3.903, 8.325, 5.339], [7.716, 6.156, 7.287], [10.861, 8.206, 0.408], [4.223, 4.465, 2.877], [0.143, 2.819, 4.165], [9.386, 11.431, 0.522], [8.281, 7.345, 0.197], [1.425, 4.534, 2.629], [9.576, 4.134, 10.032], [7.035, 8.989, 8.622], [7.242, 0.964, 1.735], [3.197, 4.882, 9.622], [5.338, 5.035, 7.943], [10.717, 0.745, 5.565], [1.728, 0.929, 1.073], [6.635, 3.113, 2.983], [9.395, 9.504, 7.503], [0.889, 10.063, 1.794], [1.844, 6.057, 0.175], [10.432, 2.1, 8.3], [7.608, 3.58, 7.623], [4.448, 8.729, 7.901], [6.624, 6.005, 4.928], [8.286, 11.318, 9.064], [7.219, 5.235, 9.7], [3.457, 3.335, 7.432], [6.87, 10.557, 11.502], [9.246, 5.499, 5.091], [7.322, 2.822, 10.708], [8.522, 7.884, 5.539], [8.695, 1.386, 3.836], [1.999, 3.373, 11.414], [6.271, 5.539, 2.016], [11.015, 8.814, 5.7], [3.26, 10.869, 2.562], [5.266, 1.084, 11.206], [5.032, 2.972, 9.522], [9.345, 9.108, 10.063], [4.149, 10.18, 0.119], [2.689, 5.649, 4.579], [1.355, 0.506, 3.724]], "Si": [[7.935, 6.4, 5.707], [5.715, 2.602, 10.967], [8.467, 9.759, 8.821], [0.043, 3.658, 2.766], [5.41, 10.994, 10.974], [5.654, 4.07, 2.142], [9.629, 7.736, 10.956], [1.915, 4.846, 10.646], [1.442, 1.902, 4.538], [2.763, 4.378, 3.609], [9.164, 0.525, 5.175], [1.924, 2.856, 7.19], [6.971, 4.984, 8.11], [4.043, 9.717, 1.674], [7.94, 11.148, 1.105], [9.44, 9.131, 5.91], [7.642, 6.41, 1.44], [3.267, 8.781, 6.749], [10.581, 5.212, 9.308], [6.815, 9.142, 2.731], [1.733, 11.328, 2.287], [0.136, 1.432, 9.063], [5.668, 9.757, 8.167], [0.999, 2.22, 0.391], [8.107, 4.305, 10.699], [4.221, 4.106, 8.647], [9.848, 5.892, 3.581], [7.161, 1.575, 3.239]]}}, "structure_relaxed_by_dft": {"cubic_cell_side_angstrom": 11.487, "positions_angstrom": {"La": [[4.915, 6.877, 3.827], [11.116, 10.529, 11.207], [1.125, 7.441, 1.806], [0.622, 10.62, 6.666], [0.675, 6.394, 6.082], [6.974, 1.298, 8.065], [9.852, 3.264, 6.493], [4.878, 10.658, 4.84]], "O": [[0.592, 4.792, 9.704], [0.987, 3.987, 6.574], [5.964, 10.775, 6.94], [10.182, 6.642, 9.9], [11.405, 2.699, 1.483], [6.401, 8.905, 4.278], [6.108, 0.904, 4.227], [1.758, 1.566, 6.107], [2.911, 10.353, 6.458], [5.293, 10.763, 9.358], [5.195, 3.467, 0.706], [10.157, 4.47, 2.851], [3.418, 8.268, 2.026], [1.9, 8.005, 7.138], [2.675, 2.809, 4.096], [0.107, 1.59, 10.689], [8.089, 10.006, 2.29], [8.133, 4.935, 0.672], [8.875, 10.414, 5.056], [5.5, 10.031, 2.314], [8.716, 6.582, 2.68], [10.468, 5.289, 7.694], [1.538, 2.125, 8.586], [6.634, 7.757, 1.941], [8.342, 1.292, 6.323], [0.221, 11.297, 8.903], [11.236, 6.652, 3.755], [3.878, 8.304, 5.308], [7.706, 6.166, 7.286], [10.84, 8.19, 0.406], [4.208, 4.45, 2.886], [0.108, 2.82, 4.172], [9.367, 11.453, 0.524], [8.26, 7.332, 0.191], [1.408, 4.52, 2.625], [9.57, 4.119, 10.037], [7.048, 8.955, 8.59], [7.204, 0.967, 1.736], [3.194, 4.891, 9.608], [5.329, 5.048, 7.94], [10.717, 0.741, 5.541], [1.751, 0.941, 1.076], [6.636, 3.134, 2.986], [9.411, 9.479, 7.471], [0.895, 10.054, 1.78], [1.846, 6.059, 0.186], [10.417, 2.115, 8.289], [7.591, 3.582, 7.61], [4.463, 8.698, 7.865], [6.619, 5.974, 4.918], [8.291, 11.291, 9.036], [7.214, 5.222, 9.698], [3.46, 3.332, 7.415], [6.874, 10.531, 0.0], [9.238, 5.488, 5.09], [7.312, 2.807, 10.699], [8.511, 7.872, 5.517], [8.685, 1.394, 3.821], [2.003, 3.373, 11.4], [6.239, 5.542, 1.993], [11.007, 8.811, 5.643], [3.263, 10.86, 2.563], [5.262, 1.068, 11.173], [5.023, 2.972, 9.512], [9.341, 9.093, 10.04], [4.164, 10.144, 0.127], [2.664, 5.643, 4.577], [1.334, 0.503, 3.718]], "Si": [[7.922, 6.389, 5.701], [5.704, 2.592, 10.957], [8.478, 9.733, 8.787], [0.022, 3.647, 2.761], [5.416, 10.963, 10.951], [5.636, 4.068, 2.142], [9.609, 7.722, 10.933], [1.916, 4.847, 10.639], [1.402, 1.89, 4.551], [2.742, 4.366, 3.609], [9.16, 0.526, 5.151], [1.922, 2.85, 7.187], [6.961, 4.989, 8.106], [4.05, 9.699, 1.688], [7.928, 11.142, 1.111], [9.433, 9.118, 5.871], [7.621, 6.407, 1.441], [3.266, 8.765, 6.728], [10.564, 5.196, 9.296], [6.82, 9.127, 2.748], [1.736, 11.321, 2.285], [0.132, 1.436, 9.055], [5.68, 9.727, 8.142], [1.002, 2.219, 0.391], [8.1, 4.288, 10.699], [4.214, 4.109, 8.637], [9.825, 5.884, 3.574], [7.147, 1.591, 3.236]]}}, "run_times": ["melt and quench on the learned potential PET-MAD-S 1.6, 2 runs (101 atoms): 6,227 to 6,535 s each on 4 vCPUs (Intel Xeon).", "r²SCAN+rVV10 relaxation in VASP, 6 runs (101 to 104 atoms): 324 to 474 s each on 16 vCPUs (AMD EPYC, Intel Xeon).", "r²SCAN response to a field in VASP, 4 runs (101 to 104 atoms): 1,064 to 2,120 s each on 16 vCPUs (AMD EPYC, Intel Xeon).", "r²SCAN response to a field in VASP (again, by damped steps, as the Born charges had missed their sum rule), 2 runs (101 atoms): 1,670 to 1,953 s each on 16 vCPUs (AMD EPYC).", "r²SCAN+rVV10 force constants in VASP, 4 runs (101 to 104 atoms): 430 to 1,090 s each on 16 vCPUs (AMD EPYC, Intel Xeon).", "r²SCAN+rVV10 elastic constants in VASP, 6 runs (101 to 104 atoms): 887 to 1,551 s each on 16 vCPUs (AMD EPYC, Intel Xeon).", "HSE06 levels in VASP, 4 runs (101 to 104 atoms): 192 to 253 s each on 16 vCPUs (Intel Xeon).", "r²SCAN optical spectrum in VASP, 4 runs (101 to 104 atoms): 637 to 1,212 s each on 16 vCPUs (AMD EPYC).", "melt and quench on the learned potential PET-MAD-S 1.6 (with VASP's single points, to correct its pressure), 4 runs (104 atoms): 5,737 to 8,808 s each on 4 vCPUs (AMD EPYC)."]}